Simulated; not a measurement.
{"formula": "MoPt2Si3", "space_group": "Pmc2_1", "property": "Seebeck coefficient against doping and temperature", "of": {"carriers": "electrons"}, "method": {"name": "Boltzmann equation at a constant relaxation time, on HSE06's bands with spin–orbit coupling, as our own script fitted them to its levels and r²SCAN's", "program": "The DFT code and BoltzTraP2 26.3.1", "known_error": "In our tests on five undoped semimetals at 300 K, it had the wrong sign in two, and missed the measured coefficients by 8 to 79 μV/K, while it gave another, Fe₂VAl, a false gap of about 1 eV. In later tests with the DFT code on ScAs and WSi₂, whose bands overlap by over 1 eV, it had the right signs, and missed their small coefficients by up to 7 μV/K. Our only test on a doped crystal whose bands overlap by over 0.1 eV in r²SCAN was Cu₃SbSe₄, which is really a semiconductor, and there it missed measured coefficients by up to 370 μV/K."}, "notes": ["Each mass is that of one parabolic band with as many electrons and the same conductivity or Seebeck coefficient. Those are of the electrons alone, and count the undoped crystal's own among them. The Seebeck mass is null where no such band was found.", "The values without an axis are for grains of all orientations side by side.", "While one sign of carrier conducts, the coefficient depends on how the relaxation time changes with energy, and not on its length. The second set of values has scattering in proportion to the density of states, which in doped crystals missed measurements by more, nearly always falling short, and sometimes had the wrong sign. Among undoped semimetals it had the measured sign in CoSi, NbP, NbAs, TaAs and ScAs, but on r²SCAN's bands not in Fe₂VAl.", "Doping only moves the Fermi level in the static crystal's bands, which is crude at 10²¹ per cm³. Phonon drag and polarons are left out, and whether the crystal can be so doped or so heated isn't calculated."], "caution": "Some of these results are doubtful; see the notes after them.", "values": {"seebeck_coefficient_microvolt_per_K": null}, "structure": {"cell": {"a": 3.486, "b": 9.205, "c": 5.501}, "sites": [["Mo", "2a", 0, 0.1051, 0], ["Pt", "2a", 0, 0.2148, 0.4988], ["Pt", "2b", 0.5, 0.4705, 0.5], ["Si", "2a", 0, 0.3729, 0.1553], ["Si", "2b", 0.5, 0.0649, 0.3277], ["Si", "2b", 0.5, 0.2783, 0.816]], "relaxed_in": "r²SCAN", "starting_structure": "a measured one from the Crystallography Open Database"}, "ground_state": {"method": "r²SCAN", "program": "dft", "energy_above_hull_meV_per_atom": 0, "magnetic_order": "none"}, "notes_on_the_results": {"notes": ["The fit to HSE06's levels misses by more than our check allows. The interpolation misses further points by about 19 meV, which is more than our check allows. So the figures are only a guide, and aren't counted as this crystal's values.", "The bands are r²SCAN's, corrected by a fit to HSE06's own levels at 66 k-points. Near the edges the fit misses a point that is left out of it by about 30 meV, on average.", "The bands have an overlap of 2.40 eV, against an overlap of 1.96 eV in r²SCAN with spin–orbit coupling. A narrow gap or an overlap can change much with the method, and these results with it. HSE06 was made self-consistent on a thin k-mesh, which can widen a narrow gap by about 0.05 eV.", "Within 0.3 eV of their bottom, the conduction bands have minima at a point near k = (0.48, 0.21, 0.04) (4 valleys, with one spin). Here k is in the reciprocal axes of the conventional cell. Valleys with a barrier of under 15 meV between them count as one. Where the coupling parts the spins, a valley that is named for a point may lie beside it.", "BoltzTraP2 interpolated the bands from 800 k-points that symmetry leaves distinct, and misses further points in and around the overlap by about 19 meV.", "If the real crystal has a gap, even HSE06 may leave it too narrow or closed, since the structure was relaxed without one, which can move the bonds that set it.", "The undoped crystal's own electrons and holes change the coefficient by 10 μV/K or more up to 10²¹ per cm³ at 300 K, up to 10²¹ at 600 K and up to 10²¹ at 900 K, and the second set's often at heavier doping and lower temperature too. Those values, of which some even have their sign reversed, hang on the overlap, and on giving electrons and holes the same relaxation time.", "The undoped values hang on the overlap, and the coefficient above all on the assumption that electrons and holes have the same relaxation time.", "No doping that was calculated gives the coefficient the carriers' own sign, so they have no power factor."]}, "run_times": {"this_property": ["r²SCAN+SOC single point with band energies, 14 runs (12 atoms, 288 k-points): from 32 s (bands at 12 k-points) to 68 s (bands at 90 k-points) on 16 vCPUs (AMD EPYC), summing to 13 min.", "Gaussian-process model of a hybrid's correction to the bands, 5 runs: 1 to 2 s each on 4 vCPUs (Intel Xeon), summing to 9 s.", "HSE06+SOC single point with band energies, 4 runs (12 atoms, 30 k-points, light settings): from 6.6 min (bands at 12 k-points) to 12 min (bands at 18 k-points) on 16 vCPUs (AMD EPYC), summing to 33 min.", "BoltzTraP2, band interpolation and Boltzmann transport (12 atoms, 32 bands, 800 irreducible k-points): 32 s on 4 vCPUs (Intel Xeon).", "BoltzTraP2, band interpolation and search for valleys (12 atoms, 32 bands, 800 irreducible k-points): 19 s on 4 vCPUs (Intel Xeon).", "Together these used 12 vCPU-hours."]}}